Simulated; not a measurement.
{"formula": "Tl3MoF6", "space_group": "R-3m", "property": "Bader charges", "method": {"name": "r²SCAN+U (U = 2.7 eV on Mo), with Bader's analysis of the density", "program": "our DFT code", "known_error": "In our tests on over 100 crystals, our DFT code's and VASP's mean charges of an element differed by 0.01 e in the median, and by about 0.3 e at most, in perchlorates, where our DFT code's match a calculation with all the electrons."}, "notes": ["A Bader charge is not an oxidation state: in a salt it's usually smaller, and in an alloy it also counts how the atoms share the space.", "Our own script averages the atoms' charges, and gives any maximum of the density on a bond between two like atoms of a non-metal or metalloid to those atoms.", "The values leave out spin–orbit coupling.", "The remaining notes are on the crystal's structure and ground state.", "The gap in r²SCAN+U may be too narrow, but a U on Mo or W can also open a gap in a crystal that is really a metal.", "r²SCAN+U can choose the wrong magnetic order, or give one to a crystal that really has none."], "caution": "The crystal's structure or ground state is in some doubt; see the notes after the results.", "values": {"mean_charges_e": {"Tl": 0.85, "Mo": 2.14, "F": -0.78}, "mean_basin_volumes_Å3": {"Tl": 27.8, "Mo": 12.8, "F": 15.2}}, "structure": {"cell": {"a": 9.595, "c": 14.114}, "sites": [["Tl", "18h", 0.1247, 0.8753, 0.2222], ["Mo", "3a", 0, 0, 0], ["Mo", "3b", 0, 0, 0.5], ["F", "18h", 0.0979, 0.9021, 0.9079], ["F", "18h", 0.1043, 0.8957, 0.5793]], "relaxed_in": "r²SCAN+U (U = 2.7 eV on Mo)", "starting_structure": "a calculated one from the Alexandria database"}, "ground_state": {"method": "r²SCAN+U", "program": "our DFT code", "energy_above_hull_meV_per_atom": 41, "magnetic_order": "ferromagnetic", "kind_of_order_is_decided_in_this_method": false}, "notes_on_the_results": {"notes": ["The remaining notes are on the crystal's structure and ground state.", "The magnetic order is undecided, since the lowest states are too close to rank with confidence."]}, "run_times": {"this_property": ["Our DFT code, r²SCAN+U single point with Bader charges (20 atoms, 128 k-points, spin-polarised): 46 s on 16 vCPUs (Intel Xeon)."]}}